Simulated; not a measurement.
{"title": "Selective deposition: binding and first reactions of AlHMe₂ [hydridodimethylaluminium] on amorphous SiO₂ with 4.1 OH per nm²", "notation": "A star marks what is bound to the surface. Me is methyl.", "series": [{"series": "Selective deposition: AlHMe₂ [hydridodimethylaluminium] on each surface", "what_changes": "the surface"}, {"series": "Selective deposition: each precursor on amorphous SiO₂ with 4.1 OH per nm²", "what_changes": "the precursor"}], "method": {"slab": "The slab was cut from a glass that the learned potential PET-MAD-S 1.6 quenched from the melt, and that r²SCAN+rVV10 relaxed to zero stress. Its lower part is held, and the cut bonds there are capped with H or OH. That potential chose which silanols to condense, and annealed the top, and r²SCAN+rVV10 then chose among several forms. For this record DFT relaxed all but the 34 held atoms of the slab's 101 (Si₂₉H₁₂O₆₀), in a periodic cell of 12.05 by 12.04 Å at 91° (1.45 nm²) that is 30 Å high.", "dft": "Plane-wave PAW DFT, with a cutoff of 540 eV (around which the plane waves fade out), the Γ point alone, Gaussian smearing of 0.01 eV and a dipole correction. Each gas is one molecule in a box, at the same cutoff. Structures were converged on r²SCAN+rVV10's own forces, to 0.03 eV/Å unless a doubt says otherwise, by our optimiser, in which a learned potential only chooses the next point. Each energy is then a single point with a search for lower electronic states, magnetic ones included. The values in HSE06-D3(BJ), optB88-vdW, rev-vdW-DF2 and ωB97M-V are such single points on r²SCAN+rVV10's structures, and not those methods' own minima or saddles.", "search_for_poses": "Poses of the whole molecule were proposed by the learned potential PET-MAD-S 1.6.0 and another learned potential, from 240 starts and by brief heating. DFT relaxed 7 of the lowest. The bound state is the lowest that stayed whole, of those and of the reactions' own starts, and a lower one may exist.", "search_for_reactions": "The sorts of reaction were chosen by rule, from the molecule's groups and the face's sites. Each was searched with the potential PET-MAD (PET-MAD-S 1.6, learned from r²SCAN without spin), with D3(BJ) added, from many docked starts at a few sites of each kind and from the lowest poses, by climbing from half-made bonds and by driving them. A second search with a learned potential proposed further paths. DFT followed the likeliest paths of the likeliest sorts, going by their tops and by how firmly their products are held. A product is its own path's, and a lower one may lie at another site. A saddle has a negative curvature in DFT, and was followed down on both sides. No barrier was searched for between the gas, the bound state and a path's own start. A lower path, or another reaction altogether, may exist.", "warnings": "The optimiser's points go through the program's interface for dynamics, which can warn of a trajectory's energy whenever the search jumps to an unrelated structure. A real change of electronic state at a given structure shows against its single point, and is then listed as a doubt.", "states": "All of these are r²SCAN+rVV10's, unless a key names another method. An atom's number is its place in the cell, and a bonded neighbour is any atom within about 1.3 times the sum of the covalent radii, which at a saddle can be a mere contact. Energies count from the surface before the step, with any arriving gas far away. An imaginary wavenumber is from DFT's curvature along a direction that the optimiser's model gave, so its size is a lower limit. A slab's gap and edges are those of the whole thin slab at its k-points, surface states and underside included, so they aren't the material's own. Where a molecule has no bound empty level, its LUMO is a state of its box. The dipole is the whole cell's, and is positive where its positive end is on top. Lists of vibrations hold the other atoms still, and so can give a smaller imaginary one. Positions are those of the molecule and the atoms that hold it, with the vacuum along +z."}, "known_errors": ["This method's transition states missed our check against measurements: r²SCAN+rVV10 put 18 of 19, mostly of small molecules on silicon and metals, lower against the gas than experiments do, and was off by 0.38 eV on average (76% of their mean size, or 3.7 decades in a rate at 250 °C), and rev-vdW-DF2 by 0.30 eV (59%). A second check judged r²SCAN+rVV10's mean errors by pass marks that we fixed beforehand. Its measurements are mostly of small molecules, and its desorptions mostly of weakly bound ones, near 200 K. The 55 free-energy barriers to desorption from metals were 22% off, mostly too high, which passes, but is no better than guessing one value for all (rev-vdW-DF2 was 30% off, mostly too low, and misses). Without Au and Ag r²SCAN+rVV10's error is 32%, which would miss. The 31 on bare oxides and graphite were 18% off, which passes (rev-vdW-DF2 was 29% off, and misses). The 20 prefactors of desorption were 1.5 decades off, mostly too high, which only just passes, but is no better than guessing one value for all. The 16 free-energy barriers to a first reaction on metals were 26% off, mostly too low, which misses (rev-vdW-DF2 was 26% off, mostly too low, and misses). The 14 free-energy barriers to a layer's decomposition on metals were 51% off, mostly too high, which misses, and is no better than guessing one value for all (rev-vdW-DF2 was 50% off, and misses). The worst was four times too high, in a perfect layer that left its fragments no free site, and 3 more layers gave no value. The 10 chances that a precursor reacts at a collision were 4.2 decades off, too high in 8, which misses, and is no better than guessing one value for all (rev-vdW-DF2 was 4.0 decades off, too high in 8, and misses). About half of those references are our estimates from the dose that saturates a face, whereas the calculation is for its best site. The 12 chances that H₂ or CH₄ reacts at a collision with a metal were 1.6 decades off, too high in 12, which passes (rev-vdW-DF2 was 1.0 decades off, too high in 10, and passes). The 43 full layers' densities were 27% off, which misses. On metals the outcome was right for 42 of 43 molecules that react on heating, and 18 of 27 that leave whole, which misses. Another 5 of its slowest cases hadn't ended. No rate was checked for a precursor of Mo, Ru or Hf, on a native oxide, or for any precursor on a layer.", "In r²SCAN+rVV10, 39 bound states moved by 0.02 eV on average (1% of the binding), and by 0.2 eV at most. The tops of 34 fastest reactions moved by 0.11 eV (11% of the barrier): four were lower by 0.1 to 0.5 eV, and three were higher, the worst by 0.8 and 1.2 eV. Once a slower reaction's top fell by 0.5 eV, which made it the fastest. Both searches share their potentials and their rules for sites, so they can miss the same path.", "Outside the rates, energies are electronic ones, extrapolated to no smearing, with no zero-point, thermal or entropy terms and no spin–orbit coupling. They hold for this slab and coverage, and the slab's size wasn't varied for this case.", "The face is one ideal slab, without steps, defects or impurities other than any that its description names, and it carries one such molecule in each cell.", "These are calculated steps on ideal slabs, and no forecast of whether or where a film grows, even where the methods agree. A rule that we built on such steps called 22 of 50 published cases of selective deposition rightly (44%), where always saying “no selectivity” gets 25.", "The SiO₂ slab isn't in its lowest form. The values here count from the slab as it was prepared, unless they say otherwise."], "doubts": ["This is one patch of 1.5 nm² of one glass, whose sites differ from each other and from other patches'. It has strained small rings, and hollows about 5 Å deep.", "Some of these results are doubtful; see the notes after them."], "binding": {"value": {"quantity": "adsorption energy, which is negative where it binds. With its sign turned it's the barrier to desorption, if none lies in the way of adsorption", "eV": {"r²SCAN+rVV10": -1.38, "HSE06-D3(BJ)": -1.37, "optB88-vdW": -1.3, "rev-vdW-DF2": -1.2, "ωB97M-V": -1.26}, "agreement": "The slab's 5 methods with dispersion agree on the sign, and span 0.18 eV, or 13% of r²SCAN+rVV10's value."}, "relaxed_poses_above_the_lowest_in_r²SCAN+rVV10_eV": "0.00 (it reacted), 0.03 (it reacted), 0.15 (it reacted), 0.80, 0.80, 0.80, 0.83. These are the relaxations' own energies, before any search for a lower magnetic state.", "held_by": "1 bond between its Al and the face's O and 2 dihydrogen bonds between its H and the face's H", "shortest_distances_Å": {"its Al to the face's O": 1.94, "its H to the face's H": 1.74}, "its_most_stretched_bond": "Al–H, by 4%", "states": {"the surface alone": {"bonded_neighbours_Å": {"Si74": "O98 1.59, O77 1.61, O78 1.64, O63 1.65", "O98": "H99 0.98, Si74 1.59"}, "bader_charges_e": {"Si74": 3.35, "O98": -1.49}, "gap_eV": {"r²SCAN+rVV10": 6.22, "HSE06-D3(BJ)": 7.34}, "band_edges_from_the_vacuum_eV": {"r²SCAN+rVV10": {"highest_filled": -8.15, "lowest_empty": -1.93}, "HSE06-D3(BJ)": {"highest_filled": -9.09, "lowest_empty": -1.75}}, "dipole_e_Å": -0.49}, "the free molecule": {"bonded_neighbours_Å": {"Al102": "H103 1.59, C108 1.95, C104 1.95"}, "bader_charges_e": {"Al102": 2.32}, "homo_lumo_gap_eV": {"r²SCAN+rVV10": 5.52, "HSE06-D3(BJ)": 6.16}}, "the bound molecule": {"bonded_neighbours_Å": {"Si74": "O77 1.61, O78 1.62, O63 1.63, O98 1.64", "O98": "H99 1.03, Si74 1.64, Al102 1.94", "Al102": "H103 1.66, O98 1.94, C104 1.95, C108 1.97"}, "bader_charges_e": {"Si74": 3.35, "O98": -1.58, "Al102": 2.4, "sum over the atoms from the gas": 0.09}, "gap_eV": {"r²SCAN+rVV10": 4.75, "HSE06-D3(BJ)": 5.59}, "dipole_e_Å": -0.66}}, "vibrations": {"method": "r²SCAN+rVV10, harmonic, with imaginary wavenumbers written as negative", "moving_atoms": "C2H8AlO", "zero_point_energy_less_the_reactants_eV": 0.07, "wavenumbers_per_cm": [3084, 3077, 3068, 3053, 3004, 2982, 2626, 1657, 1467, 1461, 1446, 1442, 1375, 1221, 1215, 936, 853, 782, 724, 713, 681, 599, 596, 573, 556, 487, 278, 214, 198, 180, 163, 126, 82, 77, 67, 51]}, "positions_Å": "O63 7.20 2.79 13.50; Si74 7.48 1.83 14.79; O77 6.24 0.83 14.96; O78 8.78 0.85 14.77; O98 7.65 2.85 16.06; H99 7.58 3.84 15.79; Al102 8.87 2.81 17.56; H103 10.27 3.06 16.73; C104 8.68 1.01 18.31; H105 8.83 0.22 17.57; H106 7.69 0.86 18.75; H107 9.41 0.83 19.10; C108 8.33 4.41 18.58; H109 8.57 4.28 19.64; H110 8.85 5.33 18.28; H111 7.25 4.59 18.56"}, "reactions": [{"sort": "exchange of its Me with the face's O–H", "equation": "O–H* + AlHMe₂ → O–AlHMe* + CH₄", "reacting_bonds": {"where_the_path's_search_began": "at an OH bonded to one Si, with the proton of a neighbour, an OH bonded to one Si", "bonds_to_form": ["H97–C108", "Al102–O98"], "bonds_to_break": ["O96–H97", "Al102–C108"], "pairs_that_the_search_drew_together": ["H99–O96"], "bonds_free_to_break_or_stay": ["O98–H99"]}, "outcome": "One saddle was found on the path.", "values": [{"quantity": "barrier, from the bound molecule to the highest saddle", "eV": {"r²SCAN+rVV10": 0.35, "HSE06-D3(BJ)": 0.41, "optB88-vdW": 0.38, "rev-vdW-DF2": 0.34, "ωB97M-V": 0.52}, "agreement": "The slab's 5 methods with dispersion span 0.18 eV, or 51% of r²SCAN+rVV10's value."}, {"quantity": "energy of the highest saddle, from the reactants apart", "eV": {"r²SCAN+rVV10": -1.03, "HSE06-D3(BJ)": -0.95, "optB88-vdW": -0.92, "rev-vdW-DF2": -0.86, "ωB97M-V": -0.74}, "agreement": "The slab's 5 methods with dispersion agree on the sign, and span 0.29 eV, or 28% of r²SCAN+rVV10's value."}, {"quantity": "energy of the path's last minimum, from the reactants apart. It lies near or above the products apart, and no barrier between the two is known", "eV": {"r²SCAN+rVV10": -2.14, "HSE06-D3(BJ)": -2.05, "optB88-vdW": -2.09, "rev-vdW-DF2": -1.95, "ωB97M-V": -2.1}, "agreement": "The slab's 5 methods with dispersion agree on the sign, and span 0.19 eV, or 9% of r²SCAN+rVV10's value."}, {"quantity": "reaction energy with the by-product in the gas, from the reactants apart", "eV": {"r²SCAN+rVV10": -2.87, "HSE06-D3(BJ)": -2.78, "optB88-vdW": -2.78, "rev-vdW-DF2": -2.67, "ωB97M-V": -2.77}, "agreement": "The slab's 5 methods with dispersion agree on the sign, and span 0.20 eV, or 7% of r²SCAN+rVV10's value."}], "states": [{"state": "the path's start", "is": "a minimum", "energy_eV": -1.38, "lengths_Å": {"H97–C108": 2.4, "Al102–O98": 1.94, "O96–H97": 0.97, "Al102–C108": 1.97, "H99–O96": 1.46, "O98–H99": 1.03}, "bonded_neighbours_Å": {"O96": "H97 0.97, Si72 1.65", "H97": "O96 0.97", "O98": "H99 1.03, Si74 1.64, Al102 1.94", "H99": "O98 1.03", "Al102": "H103 1.66, O98 1.94, C104 1.95, C108 1.97", "C108": "H109 1.09, H110 1.10, H111 1.10, Al102 1.97"}, "bader_charges_e": {"O96": -1.43, "H97": 0.63, "O98": -1.58, "H99": 0.68, "Al102": 2.4, "C108": -0.72, "sum over the atoms from the gas": 0.09}, "gap_eV": {"r²SCAN+rVV10": 4.75, "HSE06-D3(BJ)": 5.59}, "dipole_e_Å": -0.66}, {"state": "the saddle", "is": "a saddle", "energy_eV": -1.03, "lengths_Å": {"H97–C108": 1.56, "Al102–O98": 1.82, "O96–H97": 1.11, "Al102–C108": 2.05, "H99–O96": 1.05, "O98–H99": 1.43}, "angles_deg": {"O96–H97–C108": 172, "Al102–C108–H97": 76, "C108–Al102–O98": 108, "H99–O98–Al102": 100}, "imaginary_wavenumber_per_cm": 550, "bonded_neighbours_Å": {"O96": "H99 1.05, H97 1.11, Si72 1.66", "H97": "O96 1.11", "O98": "Si74 1.60, Al102 1.82", "H99": "O96 1.05", "Al102": "H103 1.64, O98 1.82, C104 1.94, C108 2.05", "C108": "H111 1.09, H110 1.10, H109 1.10, Al102 2.05"}, "bader_charges_e": {"O96": -1.44, "H97": 0.57, "O98": -1.65, "H99": 0.68, "Al102": 2.42, "C108": -0.74}, "gap_eV": {"r²SCAN+rVV10": 5.12, "HSE06-D3(BJ)": 5.95}, "dipole_e_Å": -0.5}, {"state": "the path's end", "is": "a minimum", "energy_eV": -2.14, "lengths_Å": {"H97–C108": 1.1, "Al102–O98": 1.74, "O96–H97": 2.43, "Al102–C108": 2.65, "H99–O96": 0.97, "O98–H99": 1.77}, "bonded_neighbours_Å": {"O96": "H99 0.97, Si72 1.62", "H97": "C108 1.10", "O98": "Si74 1.60, Al102 1.74", "H99": "O96 0.97", "Al102": "H103 1.59, O98 1.74, C104 1.93", "C108": "H111 1.09, H110 1.09, H109 1.09, H97 1.10"}, "bader_charges_e": {"O96": -1.5, "H97": -0.01, "O98": -1.68, "H99": 0.65, "Al102": 2.41, "C108": -0.08}, "gap_eV": {"r²SCAN+rVV10": 5.85, "HSE06-D3(BJ)": 6.7}, "dipole_e_Å": -0.05}, {"state": "the surface after the step", "is": "a minimum", "lengths_Å": {"Al102–O98": 1.74, "H99–O96": 0.99, "O98–H99": 2.39}, "bonded_neighbours_Å": {"O96": "H99 0.99, Si72 1.66, Al102 1.91", "O98": "Si74 1.57, Al102 1.74", "H99": "O96 0.99", "Al102": "H103 1.63, O98 1.74, O96 1.91, C104 1.93"}, "bader_charges_e": {"O96": -1.54, "O98": -1.68, "H99": 0.66, "Al102": 2.46}, "gap_eV": {"r²SCAN+rVV10": 5.07, "HSE06-D3(BJ)": 5.92}, "band_edges_from_the_vacuum_eV": {"r²SCAN+rVV10": {"highest_filled": -7.26, "lowest_empty": -2.18}, "HSE06-D3(BJ)": {"highest_filled": -7.88, "lowest_empty": -1.96}}, "dipole_e_Å": -0.72, "other_bonds_since_the_reactants": "O96–Al102 formed"}, {"state": "the leaving gas", "is": "a molecule of CH₄", "lengths_Å": {"H97–C108": 1.09}, "bonded_neighbours_Å": {"H97": "C108 1.09", "C108": "H110 1.09, H97 1.09, H109 1.09, H111 1.09"}, "bader_charges_e": {"H97": -0.01, "C108": 0.02}, "homo_lumo_gap_eV": {"r²SCAN+rVV10": 9.74, "HSE06-D3(BJ)": 10.18}}], "vibrations_at_its_top": {"method": "r²SCAN+rVV10, harmonic, with imaginary wavenumbers written as negative", "moving_atoms": "C2H9AlO2", "zero_point_energy_less_the_reactants_eV": -0.04, "wavenumbers_per_cm": [3095, 3086, 3080, 3037, 3005, 2982, 2440, 1759, 1700, 1480, 1447, 1445, 1429, 1385, 1272, 1222, 1125, 933, 907, 874, 802, 777, 730, 684, 661, 616, 577, 541, 507, 422, 337, 244, 225, 212, 189, 150, 142, 102, 88, 72, 53, -550]}, "positions_Å": {"the saddle": "Si72 8.18 6.55 14.74; Si74 7.47 1.86 14.82; O96 7.81 5.27 15.72; H97 8.21 5.15 16.75; O98 7.63 2.90 16.03; H99 7.59 4.25 15.56; Al102 8.86 3.07 17.36; H103 10.28 3.16 16.55; C104 8.73 1.62 18.65; H105 8.83 0.65 18.16; H106 7.77 1.61 19.17; H107 9.51 1.67 19.42; C108 8.60 4.90 18.25; H109 9.43 4.65 18.92; H110 8.81 5.96 18.03; H111 7.68 4.89 18.85", "the surface after the step": "Si72 8.21 6.40 14.68; Si74 7.43 1.70 14.92; O96 7.96 4.88 15.31; O98 7.47 2.52 16.26; H99 7.59 4.27 14.63; Al102 8.40 3.86 16.85; H103 9.97 3.49 16.60; C104 7.92 4.86 18.43; H105 8.09 4.29 19.35; H106 6.87 5.14 18.42; H107 8.50 5.78 18.52"}}, {"sort": "a reaction in which the face's O–Si bond parts", "equation": "AlHMe₂ → AlC₂H₆* + H*", "reacting_bonds": {"where_the_path's_search_began": "as in a pose that reacted while it was relaxed", "bonds_to_form": ["H103–Si71"], "bonds_to_break": ["O66–Si71"], "pairs_that_the_search_drew_together": ["Al102–O66"], "bonds_free_to_break_or_stay": ["Al102–H103"]}, "outcome": "One saddle was found on the path.", "values": [{"quantity": "barrier, from the bound molecule to the highest saddle", "eV": {"r²SCAN+rVV10": 1.2, "HSE06-D3(BJ)": 1.17, "optB88-vdW": 1.11, "rev-vdW-DF2": 1.16, "ωB97M-V": 1.09}, "agreement": "The slab's 5 methods with dispersion span 0.11 eV, or 9% of r²SCAN+rVV10's value."}, {"quantity": "energy of the highest saddle, from the reactants apart", "eV": {"r²SCAN+rVV10": -0.18, "HSE06-D3(BJ)": -0.2, "optB88-vdW": -0.18, "rev-vdW-DF2": -0.04, "ωB97M-V": -0.17}, "agreement": "The slab's 5 methods with dispersion agree on the sign, and span 0.16 eV, or 89% of r²SCAN+rVV10's value."}, {"quantity": "reaction energy with all the products on the surface, from the reactants apart", "eV": {"r²SCAN+rVV10": -2.22, "HSE06-D3(BJ)": -2.22, "optB88-vdW": -2.26, "rev-vdW-DF2": -2.06, "ωB97M-V": -2.2}, "agreement": "The slab's 5 methods with dispersion agree on the sign, and span 0.20 eV, or 9% of r²SCAN+rVV10's value."}], "notes": ["Where two minima follow each other on the path, the saddle between them wasn't located. They can differ in conformation or in bonding."], "states": [{"state": "the saddle", "is": "a saddle", "energy_eV": -0.18, "lengths_Å": {"H103–Si71": 2.21, "O66–Si71": 1.72, "Al102–O66": 2.34, "Al102–H103": 1.62}, "angles_deg": {"O66–Si71–H103": 76, "Al102–H103–Si71": 104}, "imaginary_wavenumber_per_cm": 103, "bonded_neighbours_Å": {"O66": "Si57 1.68, Si71 1.72, Al102 2.34", "Si71": "O78 1.61, O65 1.61, O92 1.63, O66 1.72", "Al102": "H103 1.62, C104 1.94, C108 1.95, O66 2.34", "H103": "Al102 1.62"}, "bader_charges_e": {"O66": -1.71, "Si71": 3.33, "Al102": 2.35, "H103": -0.76, "sum over the atoms from the gas": 0.09}, "gap_eV": {"r²SCAN+rVV10": 5.03, "HSE06-D3(BJ)": 5.86}, "dipole_e_Å": -0.45}, {"state": "the path's end", "is": "a minimum", "energy_eV": -2.22, "lengths_Å": {"H103–Si71": 1.47, "O66–Si71": 3.87, "Al102–O66": 1.77, "Al102–H103": 2.95}, "bonded_neighbours_Å": {"O66": "Si57 1.60, Al102 1.77", "Si71": "H103 1.47, O65 1.61, O78 1.62, O92 1.65", "Al102": "O66 1.77, O80 2.08, C104 1.94, C108 1.97", "H103": "Si71 1.47"}, "bader_charges_e": {"O66": -1.69, "Si71": 3.23, "Al102": 2.45, "H103": -0.7, "sum over the atoms from the gas": 0.2}, "gap_eV": {"r²SCAN+rVV10": 4.72, "HSE06-D3(BJ)": 5.55}, "dipole_e_Å": -0.58, "other_bonds_since_the_reactants": "O80–Al102 formed"}]}], "other_sorts_that_were_searched": [{"sort": "exchange of its H with the face's O–H", "equation": "O–H* + AlHMe₂ → O–AlMe₂* + H₂", "outcome": "It was dropped, as its product or the relaxed surface under it was unsound in DFT."}], "rates": {"about": "Rates are by transition-state theory, from each named method's energies on r²SCAN+rVV10's structures, with a value for each temperature. The spread is the range of the methods' logarithms. rev-vdW-DF2 and optB88-vdW are close kin, so their agreement shows little. Gases are ideal, with their translation, rigid rotation, symmetry number and spin. Calculated vibrations are r²SCAN+rVV10's harmonic ones, of the whole molecule and of the surface's light atoms that it engages. A small imaginary one counts as real, and any under 50 cm⁻¹ is raised to that. Estimated vibrations come from a rule of ours, which turns a gas's rigid motions into soft vibrations and is fitted to calculated ones, so their prefactors are only typical ones. On 919 calculated states, most of them outside that fit, it misses the free energy's thermal part by 12% on average (about 13-fold in a rate at 280 °C), and by far more with bulky ligands, so it's shifted to match a like calculated state where there is one. Every site is taken to cover 0.2 nm², to match the calculated one, to ignore its neighbours and to trap each molecule that strikes it while it's empty. Desorption follows from that by detailed balance. “At once” marks a constant over kT/h, about 10¹³ s⁻¹, where this theory fails and no spread is given. A reaction's rate is how fast an unreacted site is converted for good, if that were its only reaction. A product can fall back until its by-product leaves, or until a further step uses it up, which is assumed to take a second. Only the time that a site spends unreacted is counted, so a rate can exceed that step's. The rate includes the wait for a molecule, so it can't exceed the collisions, and methods that all reach that limit may still differ on the barrier. Tunnelling, other conformers and a weakly bound molecule's free gliding are left out, so the spread isn't the whole error. These are single steps on an ideal face, and not rates of growth.", "celsius": [150, 250, 350, 450], "gas_pressure_Pa": 10, "log10_collisions_with_a_site_per_second": [4.5, 4.5, 4.4, 4.4], "the_whole_molecule": {"vibrations": "calculated", "entropy_of_adsorption_J_per_mol_K_at_250_C_and_1_bar": -190, "desorption": {"log10_prefactor_per_second_at_250_C": 18.2, "arrhenius_activation_energy_eV_at_250_C": {"r²SCAN+rVV10": 1.29, "rev-vdW-DF2": 1.11, "optB88-vdW": 1.21, "HSE06-D3(BJ)": 1.27, "ωB97M-V": 1.17}, "log10_rate_constant_per_second": {"r²SCAN+rVV10": [2.8, 5.7, 7.7, 9.1], "rev-vdW-DF2": [4.9, 7.5, 9.2, 10.4], "optB88-vdW": [3.8, 6.5, 8.4, 9.7], "HSE06-D3(BJ)": [3.0, 5.9, 7.9, 9.3], "ωB97M-V": [4.2, 6.9, 8.7, 10.0], "spread": [2.1, 1.8, 1.5, 1.3]}}, "log10_share_of_sites_taken_if_it_did_not_react": {"r²SCAN+rVV10": [0.0, -1.3, -3.3, -4.7], "rev-vdW-DF2": [-0.5, -3.0, -4.7, -6.0], "optB88-vdW": [-0.1, -2.1, -4.0, -5.3], "HSE06-D3(BJ)": [0.0, -1.4, -3.4, -4.8], "ωB97M-V": [-0.2, -2.4, -4.3, -5.6], "spread": [0.5, 1.7, 1.4, 1.3]}}, "reactions": [{"equation": "O–H* + AlHMe₂ → O–AlHMe* + CH₄", "vibrations": "calculated", "over_its_transition_state_from_the_bound_molecule": {"log10_prefactor_per_second_at_250_C": 12.4, "arrhenius_activation_energy_eV_at_250_C": {"r²SCAN+rVV10": 0.24, "rev-vdW-DF2": 0.23, "optB88-vdW": 0.27, "HSE06-D3(BJ)": 0.3, "ωB97M-V": 0.42}, "log10_rate_constant_per_second": {"r²SCAN+rVV10": [9.5, 10.1, 10.5, 10.7], "rev-vdW-DF2": [9.6, 10.2, 10.5, 10.8], "optB88-vdW": [9.2, 9.8, 10.2, 10.5], "HSE06-D3(BJ)": [8.8, 9.5, 10.0, 10.3], "ωB97M-V": [7.5, 8.4, 9.0, 9.5], "spread": [2.1, 1.8, 1.5, 1.3]}}, "log10_reverse_rate_constant_per_second": {"r²SCAN+rVV10": [-0.8, 1.4, 2.8, 3.9], "rev-vdW-DF2": [-0.5, 1.6, 3.0, 4.0], "optB88-vdW": [-1.5, 0.8, 2.3, 3.5], "HSE06-D3(BJ)": [-0.7, 1.4, 2.9, 3.9], "ωB97M-V": [-3.8, -1.1, 0.8, 2.1], "spread": [3.3, 2.7, 2.2, 1.9]}, "log10_chance_that_a_colliding_molecule_reacts_before_it_leaves": {"r²SCAN+rVV10": [0.0, 0.0, 0.0, 0.0], "rev-vdW-DF2": [0.0, 0.0, 0.0, -0.1], "optB88-vdW": [0.0, 0.0, 0.0, -0.1], "HSE06-D3(BJ)": [0.0, 0.0, 0.0, 0.0], "ωB97M-V": [0.0, 0.0, -0.2, -0.6], "spread": [0.0, 0.0, 0.2, 0.6]}, "log10_rate_per_site_per_second_if_it_were_the_only_reaction": {"r²SCAN+rVV10": [4.5, 4.5, 4.4, 4.4], "rev-vdW-DF2": [4.5, 4.5, 4.4, 4.3], "optB88-vdW": [4.5, 4.5, 4.4, 4.3], "HSE06-D3(BJ)": [4.5, 4.5, 4.4, 4.4], "ωB97M-V": [4.5, 4.5, 4.3, 3.8], "spread": [0.0, 0.0, 0.1, 0.6]}}, {"equation": "AlHMe₂ → AlC₂H₆* + H*", "vibrations": "calculated and estimated", "over_its_transition_state_from_the_bound_molecule": {"log10_prefactor_per_second_at_250_C": 12.4, "log10_rate_constant_per_second": {"r²SCAN+rVV10": [-1.2, 1.4, 3.1, 4.4], "rev-vdW-DF2": [-0.8, 1.7, 3.5, 4.7], "optB88-vdW": [-0.2, 2.2, 3.8, 5.0], "HSE06-D3(BJ)": [-0.9, 1.6, 3.4, 4.6], "ωB97M-V": [0.0, 2.4, 4.0, 5.2], "spread": [1.2, 1.0, 0.9, 0.8]}}, "log10_rate_per_site_per_second_if_it_were_the_only_reaction": {"r²SCAN+rVV10": [-1.2, 0.1, -0.1, -0.4], "rev-vdW-DF2": [-1.3, -1.2, -1.3, -1.3], "optB88-vdW": [-0.3, 0.1, -0.1, -0.3], "HSE06-D3(BJ)": [-0.9, 0.2, 0.0, -0.3], "ωB97M-V": [-0.2, -0.1, -0.3, -0.5], "spread": [1.1, 1.4, 1.3, 1.0]}}]}, "notes_on_the_results": {"doubts": ["No result was reached for exchange of its H with the face's O–H, which might be fast."]}, "run_times": ["placing of the adsorbate's starts, by geometry alone: 3 s on 4 vCPUs (AMD EPYC).", "relaxations with a learned potential, and not DFT, 2 runs (111 atoms): 1 to 49 s each on one shared H100.", "anneals by molecular dynamics, and relaxations with a learned potential, and not DFT, 3 runs (106 to 111 atoms): 21 to 65 s each on one shared H100.", "search for poses with the learned potential PET-MAD-S 1.6.0 and D3 (111 atoms): 1,429 s on 16 vCPUs (AMD EPYC).", "r²SCAN+rVV10 relaxation, with the learned potential PET-MAD choosing the steps, 16 runs (101 to 111 atoms): 36 to 647 s each on 16 vCPUs (AMD EPYC, Intel Xeon).", "r²SCAN+rVV10 single point, with a search for lower electronic states, 20 runs (101 to 111 atoms): 43 to 292 s each on 16 vCPUs (AMD EPYC, Intel Xeon).", "r²SCAN+rVV10 relaxation of a molecule in the DFT code, with the learned potential PET-MAD choosing the steps, 3 runs (2 to 10 atoms): 15 to 58 s each on 8 vCPUs (AMD EPYC, Intel Xeon).", "r²SCAN+rVV10 single point of a molecule in the DFT code, with a search for lower electronic states, 3 runs (2 to 10 atoms): 27 to 115 s each on 8 vCPUs (AMD EPYC, Intel Xeon).", "search for the step's paths with the learned potential PET-MAD and D3(BJ), 2 runs (111 atoms): 5,018 to 5,871 s each on 16 vCPUs (AMD EPYC).", "first guesses at the step's saddles with the learned potential PET-MAD and D3(BJ), 2 runs (111 atoms): 538 to 591 s each on 16 vCPUs (AMD EPYC).", "searches for saddles and their ends with a learned potential, and not DFT, 6 runs (111 atoms): 34 to 199 s each on one shared H100.", "turning groups about their bonds, with no energies, 2 runs: 2 s each on 4 vCPUs (Intel Xeon).", "checks of the proposed structures with the learned potential PET-MAD and D3(BJ), 2 runs (111 atoms): 428 to 475 s each on 8 vCPUs (Intel Xeon).", "r²SCAN+rVV10 search for saddles and their ends in the DFT code, with the learned potential PET-MAD choosing the steps, 3 runs (111 atoms): 664 to 1,939 s each on 32 vCPUs (AMD EPYC, Intel Xeon).", "r²SCAN+rVV10 search for saddles and their ends in the DFT code, with the learned potential PET-MAD choosing the steps, 2 runs (111 atoms): 407 to 789 s each on 16 vCPUs (AMD EPYC).", "rev-vdW-DF2 single point of a molecule in the DFT code, with a search for lower electronic states, 2 runs (5 to 10 atoms): 18 to 62 s each on 8 vCPUs (AMD EPYC, Intel Xeon).", "optB88-vdW single point of a molecule in the DFT code, with a search for lower electronic states, 2 runs (5 to 10 atoms): 52 to 56 s each on 8 vCPUs (Intel Xeon).", "HSE06-D3(BJ) single point of a molecule in the DFT code, with a search for lower electronic states, 2 runs (5 to 10 atoms): 38 to 106 s each on 8 vCPUs (Intel Xeon).", "ωB97M-V single point of a molecule in the DFT code, with a search for lower electronic states, 2 runs (5 to 10 atoms): 87 to 140 s each on 8 vCPUs (AMD EPYC, Intel Xeon).", "rev-vdW-DF2 single point, with a search for lower electronic states (101 atoms): 30 s on 16 vCPUs (AMD EPYC).", "optB88-vdW single point, with a search for lower electronic states (101 atoms): 28 s on 16 vCPUs (AMD EPYC).", "HSE06-D3(BJ) single point, with a search for lower electronic states (101 atoms): 16 s on one H200.", "ωB97M-V single point, with a search for lower electronic states (101 atoms): 32 s on one H200.", "rev-vdW-DF2 single points on 4 structures in the DFT code, with a search for lower electronic states (111 atoms): 366 s on 16 vCPUs (Intel Xeon).", "optB88-vdW single points on 4 structures in the DFT code, with a search for lower electronic states (111 atoms): 563 s on 16 vCPUs (Intel Xeon).", "HSE06-D3(BJ) single points on 4 structures in the DFT code, with a search for lower electronic states (111 atoms): 2,647 s on 16 vCPUs (Intel Xeon).", "ωB97M-V single points on 4 structures in the DFT code, with a search for lower electronic states (111 atoms): 5,150 s on 16 vCPUs (Intel Xeon).", "rev-vdW-DF2 single points on 3 structures in the DFT code, with a search for lower electronic states (111 atoms): 348 s on 16 vCPUs (Intel Xeon).", "optB88-vdW single points on 3 structures in the DFT code, with a search for lower electronic states (111 atoms): 390 s on 16 vCPUs (Intel Xeon).", "HSE06-D3(BJ) single points on 3 structures in the DFT code, with a search for lower electronic states (111 atoms): 1,891 s on 16 vCPUs (Intel Xeon).", "ωB97M-V single points on 3 structures in the DFT code, with a search for lower electronic states (111 atoms): 4,115 s on 16 vCPUs (Intel Xeon).", "r²SCAN+rVV10 force constants by finite differences in the DFT code, 8 runs (101 to 111 atoms): 93 to 1,618 s each on 16 vCPUs (AMD EPYC, Intel Xeon).", "r²SCAN+rVV10 force constants by finite differences in the DFT code, 2 runs (5 to 10 atoms): 100 to 355 s each on 8 vCPUs (AMD EPYC, Intel Xeon)."]}